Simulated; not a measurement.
{"formula": "AgBi(SeO4)2", "space_group": "I-4", "property": "band gap", "method": {"name": "HSE06, without phonons or spin–orbit coupling, but for the values that name the coupling", "program": "dft", "known_error": "In our tests on 56 compounds of Tl, Pb or Bi, HSE06 without spin–orbit coupling missed the measured gap by 0.5 eV on average, and was usually too wide."}, "notes": ["HSE06's band edges were sought on its k-mesh, at points where the ground state's bands lie at or near their edges, and where its own levels pointed to a narrower gap. So a place that symmetry doesn't fix is usually taken from those bands, and is only rough.", "The change that spin–orbit coupling makes to the gap is from HSE06 made self-consistent with it.", "In our tests on 16 gaps under 4 eV, HSE06 with the coupling was 0.2 eV narrower than measured on average, and it can be 1 eV narrower in an ionic crystal.", "Coordinates of k are in the reciprocal axes of the conventional cell."], "values": {"band_gap_eV": 3.61, "gap_type": "indirect", "valence_top_at": "near k = (0.07, 0.47, 0.01)", "conduction_bottom_at": "zone-boundary point k = (0, 0, 1)", "least_direct_gap_eV": 3.87, "least_direct_gap_at": "near k = (0.14, 0.54, 0)", "band_gap_with_spin_orbit_eV": 2.85, "gap_type_with_spin_orbit": "indirect, but nearly direct", "least_direct_gap_with_spin_orbit_eV": 2.87}, "structure": {"cell": {"a": 5.12, "c": 11.748}, "sites": [["Ag", "2a", 0, 0, 0], ["Bi", "2c", 0, 0.5, 0.25], ["Se", "2b", 0, 0, 0.5], ["Se", "2d", 0, 0.5, 0.75], ["O", "8g", 0.1276, 0.2372, 0.4216], ["O", "8g", 0.1349, 0.7391, 0.8247]], "relaxed_in": "r²SCAN", "starting_structure": "a calculated one, made by putting other elements into a structure from the Materials Project or the Crystallography Open Database and relaxing it with the learned potential PET-OMat"}, "ground_state": {"method": "r²SCAN", "program": "dft", "energy_above_hull_meV_per_atom": 0, "band_gap_eV": 2.4, "band_gap_with_spin_orbit_eV": 1.74, "magnetic_order": "none"}, "run_times": {"this_property": ["HSE06 single point with band energies, 2 runs (12 atoms): 23 s (32 k-points, bands at 3 k-points) and 34 s (75 k-points, bands at 6 k-points) on 16 vCPUs (AMD EPYC).", "HSE06+SOC single point with band energies (12 atoms, 32 k-points, bands at 3 k-points): 2.4 min on 16 vCPUs (AMD EPYC).", "Together these used 54 vCPU-minutes."]}}